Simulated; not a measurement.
{"formula": "Ag2TeO4", "space_group": "Pbam", "property": "electric field gradients and quadrupole couplings", "method": {"name": "r²SCAN", "program": "dft", "known_error": "In our tests on 74 crystals, 83 quadrupole couplings of various elements lay typically 10% from the measured ones, and within 25% four times in five, though small ones can be far off."}, "notes": ["The gradients are for atoms at rest. Vzz is the tensor's principal value of largest size. A coupling is the size of eQVzz/h, for the isotope's tabulated quadrupole moment Q (Stone, IAEA, INDC(NDS)-0833, 2021). A site's number counts its element's sites in the structure's order.", "Spin–orbit coupling is left out, which can move the gradients at and beside Te. In our tests it moved some heavy elements' by next to nothing, and Bi's in Bi₂Se₃ by over half.", "The remaining notes are on the crystal's structure and ground state.", "r²SCAN puts Cu's and Ag's filled d levels too high, so such a compound's gap is typically 0.8 to 1.5 eV too narrow, and can close."], "caution": "Some of these results are doubtful; see the notes after them.", "structure": {"cell": {"a": 5.646, "b": 10.852, "c": 3.078}, "sites": [["Ag", "4g", 0.0434, 0.3149, 0], ["Te", "2b", 0, 0, 0.5], ["O", "4g", 0.2178, 0.0418, 0], ["O", "4h", 0.119, 0.839, 0.5]], "relaxed_in": "r²SCAN", "starting_structure": "a calculated one from the Alexandria database"}, "values": {"sites": {"Ag": {"Vzz_1e21_V_per_m2": -4.4, "asymmetry": 0.05}, "Te": {"Vzz_1e21_V_per_m2": -26.5, "asymmetry": 0.44}, "O1": {"Vzz_1e21_V_per_m2": -12.6, "asymmetry": 0.7, "Vzz_axis": "at 88° to its shortest bond (to Te)", "isotope": "17O", "quadrupole_coupling_size_MHz": 7.8, "highest_NQR_line_MHz": 2.17}, "O2": {"Vzz_1e21_V_per_m2": 14.6, "asymmetry": 0.21, "Vzz_axis": "towards a neighbouring Te", "isotope": "17O", "quadrupole_coupling_size_MHz": 9.04, "highest_NQR_line_MHz": 2.69}}}, "ground_state": {"method": "r²SCAN", "program": "dft", "energy_above_hull_meV_per_atom": 44, "magnetic_order": "none"}, "notes_on_the_results": {"notes": ["By Löwdin's projections, O1's p orbital along the axis of Vzz holds 1.88 electrons, and the two across it 1.58 each on average; O2's p orbital along the axis of Vzz holds 1.44 electrons, and the two across it 1.82 each on average. These counts move charge from anions to cations, so they compare only between sites with like neighbours, and to about 0.03 electron. In our tests such counts followed large changes of a gradient, but not always those of about 10%.", "At Ag and Te, a coarser mesh of k-points may change the gradient by up to a quarter, or by 0.04 × 10²¹ V/m² where it is small.", "The remaining notes are on the crystal's structure and ground state.", "The crystal lies 44 meV per atom above another structure of this formula, one from the Materials Project in space group C2/c."]}, "run_times": {"this_property": ["r²SCAN single point with electric field gradients, 2 runs (14 atoms): 10 s (504 k-points) and 14 s (960 k-points) on 16 vCPUs (AMD EPYC).", "r²SCAN single point (14 atoms, 504 k-points): 14 s on 16 vCPUs (AMD EPYC).", "Together these used 10 vCPU-minutes."]}}